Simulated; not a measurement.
{"formula": "ZrTe", "space_group": "Pnma", "property": "phonon spectrum", "method": {"name": "harmonic phonons by finite displacements in r²SCAN", "program": "The DFT code for the forces and phonopy 4.13 for the interpolation, with our own scripts for the force constants and sums", "known_error": "In our tests on crystals that r²SCAN makes metals without moments, the entropy at 298 K was typically 2% from the measured one and at worst 13% too low (13 crystals), the highest optical frequency at Γ, without any longitudinal shift, typically 4% and at worst 14% (14), and the zone's boundary wasn't tested."}, "notes": ["The force constants are from frozen waves at 10 distinct wavevectors, on a superlattice that is at least 14 Å across.", "The electrons are smeared by 0.15 eV, which weakens any anomaly that comes from the Fermi surface.", "The sums over the modes are given whether or not the crystal survives to each temperature, and leave out anharmonicity, thermal expansion and the electrons' part.", "The k-points can move a metal's low modes far: in our tests a denser mesh raised one by half in one metal, and made a large imaginary one real in another.", "An instability that the Fermi surface causes between the calculated wavevectors could be missed, as could a weak one to a uniform strain.", "The Debye temperature is that of a Debye spectrum with the same mean frequency, and can lie far from the usual one, which rests on the sound waves.", "The dispersion's lines are in the reciprocal axes of the conventional cell, and run from Γ up to the wave that doubles the primitive cell. A point with * is interpolated, which is least sure for the lowest branches, and can make a real mode imaginary.", "Wavevectors q are in the reciprocal axes of the conventional cell.", "The values leave out spin–orbit coupling.", "The remaining notes are on the crystal's structure and ground state.", "A real form can lie above another if it is made at high pressure or temperature. DFT can also misrank two forms, as r²SCAN puts rutile above anatase, and hcp Co above bcc."], "values": {"has_imaginary_modes": false, "highest_frequency_cm-1": 207, "optical_frequencies_at_gamma_cm-1": [78, 99, 100, 102, 119, 121, 121, 126, 138, 146, 146, 147, 165, 171, 172, 185, 191, 195, 198, 199, 207], "frequencies_at_zone_boundary_cm-1": {"q = (0, 0, 1/2)": [56, 56, 67, 67, 99, 99, 102, 102, 116, 116, 122, 122, 145, 145, 166, 166, 169, 169, 185, 185, 199, 199, 200, 200], "q = (1/2, 0, 1/2)": [59, 59, 76, 76, 85, 85, 88, 88, 120, 120, 132, 132, 153, 153, 161, 161, 161, 161, 186, 186, 201, 201, 203, 203], "q = (1/2, 0, 0)": [63, 63, 74, 74, 86, 86, 93, 93, 103, 103, 127, 127, 157, 157, 163, 163, 164, 164, 191, 191, 201, 201, 203, 203], "q = (1/2, 1/2, 0)": [80, 80, 80, 80, 115, 115, 115, 115, 131, 131, 131, 131, 157, 157, 157, 157, 182, 182, 182, 182, 200, 200, 200, 200], "q = (0, 1/2, 1/2)": [81, 81, 84, 84, 105, 105, 115, 115, 128, 128, 149, 149, 160, 160, 162, 162, 169, 169, 181, 181, 196, 196, 207, 207], "q = (0, 1/2, 0)": [90, 90, 94, 94, 97, 97, 106, 106, 125, 125, 144, 144, 153, 153, 164, 164, 166, 166, 185, 185, 196, 196, 205, 205], "q = (1/2, 1/2, 1/2)": [91, 91, 91, 91, 107, 107, 107, 107, 127, 127, 127, 127, 157, 157, 157, 157, 181, 181, 181, 181, 200, 200, 200, 200]}, "dispersion_cm-1": {"(ζ, 0, 0)": {"ζ = 0": [0, 0, 0, 78, 99, 100, 103, 119, 121, 121, 126, 138, 146, 146, 147, 165, 171, 172, 185, 191, 195, 198, 199, 207], "ζ = 1/8*": [17, 19, 24, 79, 95, 98, 105, 116, 116, 117, 128, 141, 143, 149, 149, 165, 171, 171, 186, 192, 195, 199, 200, 207], "ζ = 1/4*": [33, 38, 48, 81, 87, 96, 105, 109, 109, 110, 131, 133, 146, 153, 155, 164, 169, 170, 187, 193, 196, 200, 201, 205], "ζ = 3/8*": [48, 57, 69, 76, 86, 91, 93, 101, 104, 108, 126, 130, 152, 158, 160, 161, 167, 167, 189, 192, 198, 201, 202, 204], "ζ = 1/2": [63, 63, 74, 74, 86, 86, 93, 93, 103, 103, 127, 127, 157, 157, 163, 163, 164, 164, 191, 191, 201, 201, 203, 203]}, "(0, ζ, 0)": {"ζ = 0": [0, 0, 0, 78, 99, 100, 103, 119, 121, 121, 126, 138, 146, 146, 147, 165, 171, 172, 185, 191, 195, 198, 199, 207], "ζ = 1/8*": [27, 37, 42, 86, 94, 100, 102, 118, 121, 124, 127, 129, 141, 149, 157, 166, 171, 174, 186, 192, 195, 199, 200, 204], "ζ = 1/4*": [53, 70, 77, 88, 100, 100, 104, 106, 111, 125, 132, 132, 150, 153, 162, 166, 167, 178, 187, 191, 196, 197, 199, 203], "ζ = 3/8*": [80, 87, 91, 92, 94, 95, 104, 113, 123, 125, 129, 143, 156, 159, 161, 161, 164, 178, 180, 189, 194, 197, 202, 205], "ζ = 1/2": [90, 90, 94, 94, 97, 97, 106, 106, 125, 125, 144, 144, 153, 153, 164, 164, 166, 166, 185, 185, 196, 196, 205, 205]}, "(0, 0, ζ)": {"ζ = 0": [0, 0, 0, 78, 99, 100, 103, 119, 121, 121, 126, 138, 146, 146, 147, 165, 171, 172, 185, 191, 195, 198, 199, 207], "ζ = 1/8*": [16, 18, 27, 76, 98, 100, 101, 119, 121, 121, 124, 139, 141, 146, 151, 166, 171, 172, 187, 191, 194, 197, 200, 206], "ζ = 1/4*": [30, 35, 53, 72, 92, 101, 101, 118, 120, 121, 121, 132, 141, 147, 156, 167, 169, 171, 189, 189, 194, 198, 201, 204], "ζ = 3/8*": [44, 52, 65, 77, 81, 101, 102, 116, 117, 119, 122, 122, 143, 146, 161, 168, 168, 170, 186, 187, 196, 199, 201, 202], "ζ = 1/2": [56, 56, 67, 67, 99, 99, 102, 102, 116, 116, 122, 122, 145, 145, 166, 166, 169, 169, 185, 185, 199, 199, 200, 200]}}, "density_of_states": {"bin_width_cm-1": 20, "percent_of_modes": [0, 1, 2, 6, 15, 12, 12, 13, 13, 17, 9]}, "mean_frequency_cm-1": 140, "mean_frequency_by_element_cm-1": {"Zr": 153, "Te": 126}, "debye_temperature_of_the_mean_frequency_K": 268, "widest_gap_cm-1": 0, "zero_point_energy_meV_per_atom": 26.0, "vibrational_free_energy_meV_per_atom": {"50 K": 25, "100 K": 21, "200 K": -1, "298 K": -34, "600 K": -179, "1000 K": -431}, "vibrational_entropy_J_per_K_mol_atoms": {"50 K": 3.9, "100 K": 13.2, "200 K": 27.5, "298 K": 36.9, "600 K": 53.9, "1000 K": 66.6}, "isochoric_heat_capacity_J_per_K_mol_atoms": {"50 K": 8.6, "100 K": 17.8, "200 K": 22.8, "298 K": 23.9, "600 K": 24.7, "1000 K": 24.9}, "isochoric_specific_heat_at_298_K_J_per_g_K": 0.219, "mean_on_site_force_constant_N_per_m": {"Zr": 136, "Te": 133}, "rms_displacement_along_one_axis_at_298_K_Å": {"Zr": 0.076, "Te": 0.076}, "rms_displacement_along_one_axis_at_0_K_Å": {"Zr": 0.037, "Te": 0.035}, "rms_displacement_by_axis_at_298_K_Å": {"Zr": {"a": 0.072, "b": 0.083, "c": 0.072}, "Te": {"a": 0.076, "b": 0.074, "c": 0.077}}}, "structure": {"cell": {"a": 7.438, "b": 3.812, "c": 6.993}, "sites": [["Zr", "4c", 0.0076, 0.25, 0.1876], ["Te", "4c", 0.2087, 0.25, 0.5752]], "relaxed_in": "r²SCAN", "starting_structure": "a measured one from the Crystallography Open Database"}, "ground_state": {"method": "r²SCAN", "program": "dft", "energy_above_hull_meV_per_atom": 25, "magnetic_order": "none"}, "notes_on_the_results": {"notes": ["The zone's boundary is listed only where a wave doubles the cell. The softest mode there has 58% of its kinetic energy on Te and 42% on Zr, and moves the atoms mostly along b.", "The spectrum has no gap wider than 6 cm⁻¹.", "The remaining notes are on the crystal's structure and ground state.", "The crystal lies 25 meV per atom above another structure of this formula, a measured one (COD 1541211) in space group P-6m2."]}, "run_times": {"this_property": ["r²SCAN single point (8 atoms, 512 k-points): 31 s on 4 vCPUs (AMD EPYC).", "r²SCAN single point, 44 runs: from 22 s (8 atoms, 512 k-points) to 2.3 min (32 atoms, 128 k-points) on 16 vCPUs (AMD EPYC), summing to 48 min.", "phonopy, phonon spectrum and thermal properties from given force constants (8 atoms): 1 s on 4 vCPUs (Intel Xeon).", "phonopy, phonon density of states from given force constants (8 atoms): 1 s on 4 vCPUs (Intel Xeon).", "phonopy, phonon dispersion from given force constants (8 atoms): 2 s on 4 vCPUs (Intel Xeon).", "Together these used 13 vCPU-hours."]}}